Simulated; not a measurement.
{"formula": "C11H21NO7", "space_group": "P2_1", "property": "orbital make-up of the electronic states", "method": {"name": "r²SCAN+rVV10, with Löwdin's projections of the states", "program": "our DFT code", "known_error": "In our tests on 61 crystals, our DFT code and VASP agreed within 0.05 eV on a centre and 1 point on a share nine times in ten, but another choice of orbitals often changes a share by 10 to 60% of itself, and typically moves a centre by 0.1 eV, or by 0.3 for an early metal's d and 0.7 for a metal's p."}, "notes": ["Our DFT code projects the states on free atoms' orbitals, made orthogonal by Löwdin's method, and our own script averages over energy, so counts and shares are approximate.", "A shell's centre is the mean energy of the middle 80% of its filled states, over all its element's atoms, and its marks are the means around their 10% and 90% points. Its count includes its share of the bonds, so a formally empty shell has one too.", "What a shell has below the lowest energy that is counted, as in the 2s bands of N, O and F, is left out, so its count can be short.", "Energies are from the valence-band top, and states are counted down to −12 eV. A shell may have gaps between its marks, so its centre is a mean and needn't be a level. Weight in a distant band can pull a mark far out, and the centre too.", "The shares of the highest filled and the lowest empty state are means over any states that are degenerate with them. Those within 0.3 eV can differ, since a flatter band nearby can outweigh that state.", "The rest of the states lies in shells that aren't named, such as most elements' outer s, or in no orbital, as between the atoms.", "The remaining notes are on the crystal's structure and ground state.", "In a crystal of molecules, the gap in r²SCAN+rVV10 was typically 35 to 45% narrower than by G₀W₀ in our tests."], "structure": {"cell": {"a": 4.951, "b": 7.866, "c": 16.761, "beta": 95.74}, "sites": [["C", "2a", 0.0224, 0, 0.1908], ["C", "2a", 0.0199, 0.1829, 0.1619], ["C", "2a", 0.0638, 0.4549, 0.557], ["C", "2a", 0.0884, 0.3352, 0.6985], ["C", "2a", 0.1074, 0.1972, 0.8349], ["C", "2a", 0.1202, 0.3754, 0.87], ["C", "2a", 0.2003, 0.4809, 0.4822], ["C", "2a", 0.2245, 0.3544, 0.6222], ["C", "2a", 0.2279, 0.1996, 0.7542], ["C", "2a", 0.3577, 0.7916, 0.6453], ["C", "2a", 0.4206, 0.9522, 0.6915], ["H", "2a", 0.1065, 0.6572, 0.1751], ["H", "2a", 0.0154, 0.9867, 0.704], ["H", "2a", 0.0923, 0.4627, 0.9777], ["H", "2a", 0.1261, 0.7996, 0.3157], ["H", "2a", 0.0873, 0.5691, 0.4415], ["H", "2a", 0.1216, 0.262, 0.2094], ["H", "2a", 0.1363, 0.1914, 0.1097], ["H", "2a", 0.2375, 0.9617, 0.2027], ["H", "2a", 0.1941, 0.7177, 0.0291], ["H", "2a", 0.2116, 0.3579, 0.452], ["H", "2a", 0.1757, 0.7295, 0.6623], ["H", "2a", 0.2406, 0.9663, 0.8694], ["H", "2a", 0.2677, 0.23, 0.5968], ["H", "2a", 0.3109, 0.707, 0.9105], ["H", "2a", 0.3345, 0.4126, 0.882], ["H", "2a", 0.3289, 0.8235, 0.5815], ["H", "2a", 0.4093, 0.5238, 0.4965], ["H", "2a", 0.424, 0.4145, 0.6349], ["H", "2a", 0.4708, 0.6169, 0.0443], ["H", "2a", 0.4442, 0.2296, 0.7651], ["H", "2a", 0.4702, 0.2051, 0.3453], ["O", "2a", -0.0055, 0.3781, 0.9423], ["O", "2a", 0.1053, 0.4959, 0.7372], ["O", "2a", 0.1641, 0.008, 0.4361], ["O", "2a", 0.2477, 0.7485, 0.8563], ["O", "2a", 0.2515, 0.0845, 0.8896], ["O", "2a", 0.3055, 0.6289, 0.0068], ["O", "2a", 0.3453, 0.5087, 0.2965], ["N", "2a", 0.2067, 0.0343, 0.7165]], "relaxed_in": "r²SCAN+rVV10", "starting_structure": "a measured one from the Crystallography Open Database"}, "values": {"filled_shells": {"C 2p": {"electrons_per_atom": 2.7, "centre_eV": -5.15, "lower_mark_eV": -8.7, "upper_mark_eV": -2.0}, "H 1s": {"electrons_per_atom": 0.6, "centre_eV": -5.36, "lower_mark_eV": -9.4, "upper_mark_eV": -2.2}, "O 2p": {"electrons_per_atom": 4.7, "centre_eV": -3.56, "lower_mark_eV": -7.9, "upper_mark_eV": -0.5}, "N 2p": {"electrons_per_atom": 3.8, "centre_eV": -5.13, "lower_mark_eV": -9.9, "upper_mark_eV": -0.4}}, "shares_within_0.3_eV_of_the_valence_band_top_percent": {"O 2p": 60, "C 2p": 22, "N 2p": 11, "H 1s": 4, "the rest": 3}, "shares_within_0.3_eV_of_the_conduction_band_bottom_percent": {"C 2p": 53, "O 2p": 27, "H 1s": 15, "the rest": 5}, "shares_of_the_highest_filled_state_percent": {"O 2p": 63, "C 2p": 24, "N 2p": 5, "H 1s": 5, "the rest": 3}, "shares_of_the_lowest_empty_state_percent": {"C 2p": 53, "O 2p": 27, "H 1s": 16, "the rest": 4}}, "ground_state": {"method": "r²SCAN+rVV10", "program": "our DFT code", "energy_above_hull_meV_per_atom": 152, "magnetic_order": "none"}, "notes_on_the_results": {"notes": ["The remaining notes are on the crystal's structure and ground state.", "Its volume ends 6% smaller than in the measured structure from which it began. The calculation leaves out thermal and zero-point expansion."]}, "run_times": {"this_property": ["Our DFT code, r²SCAN+rVV10 single point with density of states (80 atoms, 60 k-points, 308-point k-mesh for the density of states): 5.2 min on 16 vCPUs (Intel Xeon)."]}}